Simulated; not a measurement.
{"formula": "C17H14BrNO4", "space_group": "P-1", "property": "Bader charges", "method": {"name": "r²SCAN+rVV10, with Bader's analysis of the density", "program": "our DFT code", "known_error": "In our tests on over 100 crystals, our DFT code's and VASP's mean charges of an element differed by 0.01 e in the median, and by about 0.3 e at most, in perchlorates, where our DFT code's match a calculation with all the electrons."}, "notes": ["Sites are numbered by element in the order of the structure's list, and are given only where an element's atoms differ by 0.05 e or more.", "A Bader charge is not an oxidation state: in a salt it's usually smaller, and in an alloy it also counts how the atoms share the space.", "Our own script averages the atoms' charges, and gives any maximum of the density on a bond between two like atoms of a non-metal or metalloid to those atoms.", "The remaining notes are on the crystal's structure and ground state.", "In a crystal of molecules, the gap in r²SCAN+rVV10 was typically 35 to 45% narrower than by G₀W₀ in our tests."], "values": {"mean_charges_e": {"C": 0.25, "H": 0.14, "O": -1.18, "N": -1.35, "Br": -0.1}, "charges_of_unlike_sites_e": {"C1": -0.01, "C2": 0.01, "C3": 0.0, "C4": -0.02, "C5": 0.41, "C6": 0.53, "C7": -0.13, "C8": 0.42, "C9": -0.02, "C10": 1.62, "C11": -0.04, "C12": 0.57, "C13": 0.39, "C14": -0.01, "C15": 0.03, "C16": 0.03, "C17": 0.43, "H1": 0.08, "H2": 0.07, "H3": 0.06, "H4": 0.08, "H5": 0.5, "H6": 0.05, "H7": 0.61, "H8": 0.06, "H9": 0.02, "H10": 0.08, "H11": 0.14, "H12": 0.06, "H13": 0.08, "H14": 0.07, "O1": -1.19, "O2": -1.15, "O3": -1.24, "O4": -1.15}, "mean_basin_volumes_Å3": {"C": 9.5, "H": 5.8, "O": 15.0, "N": 14.0, "Br": 36.5}}, "structure": {"cell": {"a": 8.598, "b": 8.959, "c": 10.292, "alpha": 91.28, "beta": 95.74, "gamma": 114.53}, "sites": [["C", "2i", 0.0233, 0.4851, 0.2258], ["C", "2i", 0.04, 0.5803, 0.3388], ["C", "2i", 0.0541, 0.9318, 0.8524], ["C", "2i", 0.1012, 0.0481, 0.7606], ["C", "2i", 0.1658, 0.5282, 0.1573], ["C", "2i", 0.1704, 0.9479, 0.9613], ["C", "2i", 0.197, 0.7142, 0.3811], ["C", "2i", 0.2734, 0.343, 0.4523], ["C", "2i", 0.2637, 0.1802, 0.7765], ["C", "2i", 0.3059, 0.3042, 0.6776], ["C", "2i", 0.3256, 0.6623, 0.2013], ["C", "2i", 0.3315, 0.0823, 0.9808], ["C", "2i", 0.3437, 0.5575, 0.0056], ["C", "2i", 0.3413, 0.7571, 0.3163], ["C", "2i", 0.3831, 0.1986, 0.8874], ["C", "2i", 0.4383, 0.6777, 0.1035], ["C", "2i", 0.4152, 0.1636, 0.2046], ["H", "2i", 0.0119, 0.0383, 0.6752], ["H", "2i", 0.0682, 0.449, 0.6059], ["H", "2i", 0.0712, 0.1715, 0.1585], ["H", "2i", 0.0981, 0.6179, 0.8082], ["H", "2i", 0.0871, 0.3715, 0.9837], ["H", "2i", 0.1765, 0.2775, 0.3704], ["H", "2i", 0.2306, 0.8452, 0.1061], ["H", "2i", 0.2669, 0.4585, 0.4788], ["H", "2i", 0.2965, 0.0823, 0.2427], ["H", "2i", 0.4023, 0.3688, 0.4282], ["H", "2i", 0.3796, 0.5273, 0.9143], ["H", "2i", 0.4105, 0.2807, 0.1839], ["H", "2i", 0.4604, 0.8619, 0.3519], ["H", "2i", 0.4747, 0.8145, 0.7232], ["O", "2i", 0.1279, 0.8301, 0.048], ["O", "2i", 0.2337, 0.2351, 0.5573], ["O", "2i", 0.3927, 0.4512, 0.7004], ["O", "2i", 0.4408, 0.0872, 0.089], ["N", "2i", 0.1827, 0.4662, 0.0393], ["Br", "2i", 0.209, 0.8453, 0.5334]], "relaxed_in": "r²SCAN+rVV10", "starting_structure": "a measured one from the Crystallography Open Database"}, "ground_state": {"method": "r²SCAN+rVV10", "program": "our DFT code", "energy_above_hull_meV_per_atom": 262, "magnetic_order": "none"}, "notes_on_the_results": {"notes": ["The remaining notes are on the crystal's structure and ground state.", "Its volume ends 8% smaller than in the measured structure from which it began. The calculation leaves out thermal and zero-point expansion."]}, "run_times": {"this_property": ["Our DFT code, r²SCAN+rVV10 single point with Bader charges (74 atoms, 60 k-points): 38 s on 16 vCPUs (AMD EPYC)."]}}